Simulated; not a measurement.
{"formula": "Ag3CuRh2O6", "space_group": "C2/m", "property": "magnetic ground state among collinear orders", "method": {"name": "r²SCAN", "program": "dft", "known_error": "On oxides and halides that come out as metals without a U in our tests, it told rightly whether a magnet has a net moment or is an antiferromagnet in 25 of 44, and gave moments to 32 of 38 that have no magnetic order. Its competing phases and elements may have used any of our builds. Put on one zero, their energies agreed within 0.13 meV per atom in nine of ten, but about one magnetic run in fifty ended in another state."}, "notes": ["The moments are spins alone, and a site's is that within a sphere whose radius is about 0.4 of its atom's shortest bond.", "A label such as O1 counts that element's sites, in the structure's order.", "Without a U, r²SCAN can turn an insulating oxide or halide with moments into a metal.", "r²SCAN can give a metal moments that are too large, or that the real one lacks, and can choose the wrong order."], "caution": "Some of these results are doubtful; see the notes after them.", "values": {"magnetic_order": "antiferromagnetic", "kind_of_order_is_decided_in_this_method": true, "net_moment_μB_per_formula_unit": 0.0, "site_moments_μB": {"Cu": [0.87, -0.87], "O1": [0.12, -0.12], "O2": [0.12, -0.12]}, "list_of_orders": [{"order": "the ground state's order (spins opposed in 2/3 of the Cu–Cu pairs at 5.26 Å, none at 6.45 Å and none at 7.13 Å)", "energy_meV_per_magnetic_atom": -8.1}, {"order": "spins opposed in 2/3 of the Cu–Cu pairs at 5.26 Å, all at 6.45 Å and none at 7.13 Å", "energy_meV_per_magnetic_atom": -5.8}, {"order": "spins opposed in 2/3 of the Cu–Cu pairs at 5.26 Å, none at 6.45 Å and all at 7.13 Å", "energy_meV_per_magnetic_atom": -5.1}, {"order": "parallel spins", "energy_meV_per_magnetic_atom": 0}]}, "structure": {"cell": {"a": 5.265, "b": 9.118, "c": 6.454, "beta": 105.86}, "sites": [["Ag", "2a", 0, 0, 0], ["Ag", "4g", 0, 0.3324, 0], ["Cu", "2d", 0, 0.5, 0.5], ["Rh", "4h", 0, 0.1667, 0.5], ["O", "4i", 0.1135, 0, 0.3373], ["O", "8j", 0.1117, 0.3337, 0.3371]], "relaxed_in": "r²SCAN", "starting_structure": "a calculated one, made by putting other elements into a structure from the Materials Project or the Crystallography Open Database and relaxing it with the learned potential PET-OMat"}, "ground_state": {"method": "r²SCAN", "program": "dft", "energy_above_hull_meV_per_atom": 0}, "notes_on_the_results": {"notes": ["By their coarse meshes of k-points, the list's energies can be several meV off.", "Spins are opposed in 2/3 of the Cu–Cu pairs at 5.26 Å and in none at 6.45 Å. The spins form alternating (010) layers, 4.6 Å apart.", "This is the lowest state found from 16 collinear starts. The list's distances and energies, per Cu, are from rougher runs with fewer k-points, on the structure relaxed from parallel spins. With the full k-points, and relaxed only where that promised a gain, this state lies 8.0 meV per Cu below parallel spins. Relaxing this order promised next to no gain, so its structure is the one to which the parallel start relaxed. The list leaves out further states, from +2.3 up."]}}